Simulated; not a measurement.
{"formula": "Sr3CaHf4O12", "space_group": "Pm", "property": "point defect", "of": {"defect": "Li on Ca's site"}, "method": {"name": "HSE06 supercell at one k-point, with the atoms held where r²SCAN left them after a search in PBEsol, and corrected for its size", "program": "VASP 6.6.1, with our DFT code for the band gap and the permittivities, and pydefect 0.10.1 for the correction", "known_error": "Only two deep acceptors' levels were checked, which were 0.06 and 0.13 eV deeper than measured; it binds localised holes less deeply than our study in r²SCAN, by up to 2 eV in the widest gaps."}, "notes": ["Charges from +3 to −1 were calculated, in a supercell of 80 atoms whose images lie 11.4 Å apart. There, at one mean-value k-point, away from Γ, VASP relaxed 14 defect structures with PBEsol, and then, with r²SCAN, the best at each charge that the defect held. A relaxation stops, often at its first step in the second functional, once it is predicted to gain under 4 meV more in the first or 8 meV in the second, and that gain is counted. One that runs out of steps may have up to 50 meV left. The size correction (after Kumagai and Oba) uses a static permittivity of 26 to 33 by axis.", "This Li has no valence electron left to give once the defect's charge is −1, so at +1 the further holes are on the host's atoms. Only the nearest neighbours are listed, so longer bonds may be left out.", "The remaining notes are on the crystal's structure and ground state.", "The gap in r²SCAN is typically 20 to 30% too narrow, by our tests."], "caution": "Some of these results are doubtful; see the notes after them.", "values": {"host_band_gap_eV": 5.91, "stable_charges": [1, -1], "transition_levels": [{"charges": "+1/-1", "above_valence_band_eV": 0.85, "below_conduction_band_eV": 5.05}]}, "structure": {"cell": {"a": 5.718, "b": 8.121, "c": 5.782, "beta": 90.16}, "sites": [["Sr", "1a", 0, 0, 0], ["Sr", "1a", 0.4846, 0, 0.507], ["Sr", "1b", 0.4981, 0.5, 0.4436], ["Ca", "1b", 0.9856, 0.5, 0.9306], ["Hf", "2c", 0.4928, 0.2525, 0.9738], ["Hf", "2c", 0.9938, 0.2519, 0.4712], ["O", "1a", 0.5635, 0, 0.9655], ["O", "1a", 0.9202, 0, 0.4485], ["O", "1b", 0.0655, 0.5, 0.5124], ["O", "1b", 0.3994, 0.5, 0.9856], ["O", "2c", 0.2092, 0.2093, 0.757], ["O", "2c", 0.2846, 0.2158, 0.2631], ["O", "2c", 0.7085, 0.2872, 0.6882], ["O", "2c", 0.7877, 0.3009, 0.1794]], "relaxed_in": "r²SCAN", "starting_structure": "a calculated one from the Materials Project"}, "ground_state": {"method": "r²SCAN", "program": "our DFT code", "energy_above_hull_meV_per_atom": 8, "magnetic_order": "none"}, "notes_on_the_results": {"notes": ["VASP then ran HSE06 on three of the defect's structures and on the perfect cell, with the atoms held. Those are the states that were stable in r²SCAN or might become so, and the hybrid hasn't tested any other charge. The valence-band top is the perfect cell's highest level, moved by r²SCAN's step from its k-point to the true top, and the gap of 5.9 eV is HSE06's by our DFT code. These values leave out spin–orbit coupling, which narrows the ground state's gap by 0.09 eV.", "As the Fermi level rises through the gap, the defect's charge goes from +1 to −1. (+1/−1) lies 0.85 eV above the valence-band top and 5.05 eV below the conduction-band bottom. It takes more than one electron at once (negative U), and there the charge 0 lies 0.13 eV higher.", "Counting from the valence-band top, the study from r²SCAN's energies, in the same gap, has (+1/0) unsettled at 0.55 eV; (0/−1) at 0.95 eV. That study's energy at a charge of 0 isn't plain r²SCAN's, whose self-interaction tends to spread a carrier. The trapped hole's energy is taken from its orbital, as calculated in the same structure without that carrier.", "At a charge of −1, it has 4 O at 2.09 to 2.37 Å, where Ca had 8 O at 2.39 to 2.87 Å (of which 5 O are now 3.38 to 3.63 Å away), and lies 1.0 Å off the site. At a charge of +1, it has 4 O at 2.02 to 2.90 Å, where Ca had 8 O at 2.39 to 2.87 Å (of which 4 O are now 3.09 to 3.50 Å away), and lies 0.7 Å off the site, and one O atom has moved 1.2 Å off its site, and two O have formed a bond of 1.51 Å.", "With self-interaction taken out, the study in r²SCAN traps a hole 0.95 eV from the valence-band top, at a charge of 0. Methods can differ by half an eV or more on such a carrier, even on one structure.", "HSE06 often makes so wide a gap too narrow, by a few tenths of an eV or, in the widest, by over 2 eV, so levels may lie further from one edge or both than is given, and one just inside the true gap may be missed."]}, "run_times": {"this_property": ["Our DFT code, r²SCAN single point (20 atoms, 36 k-points): 29 s on 4 vCPUs (Intel Xeon).", "Our DFT code, HSE06 single point with band energies (20 atoms, 24 k-points, bands at 1 k-point): 89 s on 16 vCPUs (Intel Xeon).", "Our DFT code, r²SCAN single point with band energies (20 atoms, 64 k-points, bands at 4 k-points): 43 s on 4 vCPUs (Intel Xeon).", "Our DFT code, r²SCAN DFPT Γ-point phonons, permittivity and Born charges with their ground state (20 atoms, 36 k-points, further k-points of its own for the field's response): 1.8 min on 16 vCPUs (Intel Xeon).", "pydefect, finite-size charge corrections, 27 runs: 1 to 3 s each on 4 vCPUs, summing to 53 s.", "Its runs, timed or not, include those on the perfect crystal, and the semilocal search for the defect's structures."]}}